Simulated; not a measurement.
{"material": "Pm-3n Mo₃Ga(100) on Fm-3m LaSb(100)", "family": "joints between two conductors", "design": {"substrate": "LaSb", "film": "Mo3Ga", "fit": 1}, "method": "One abrupt interface between two stoichiometric slabs in vacuum, at 0 K, with the film strained to the substrate. Indices are on the axes of each space group's standard setting. Each crystal was relaxed beforehand in r²SCAN+rVV10 in VASP. The learned potential PET-MAD ranked its faces and endings, and with D3 chose the arrangement, and but for magnetic metals and some other magnets set the film's thinning and inner displacements and each slab's far face, which DFT holds as they are. r²SCAN+rVV10 in our DFT code (PAW, 480 eV, dipole correction) relaxed up to 6 Å on each side of the interface, and the same atoms of each slab alone, for up to three pairs of endings. The values are those of the pair with the highest work of separation less the cost of its two cuts, which is the potential's less what the bare slabs gain in DFT.", "check_against_measurements": {"summary": "The works were compared with published values for 30 pairs. The 6 pairs of solid elements, whose values rest on estimated surface energies, were 0.27 J/m² off (root mean square), but the 24 of a metal on a carbide, nitride or boride, mostly measured as liquid drops and then raised by 28% (the median by which the solid metals' calculated surface energies exceed their liquids' measured surface tensions), were 1.3 J/m² too high on average, and their differences hardly beat predicting none (1.15 against 1.26 J/m²). The work functions of 41 faces, nearly all of elements, were 0.31 eV off, and 0.11 eV too low on average. Works between other compounds, and the distance, are unchecked. About a fifth of the library was added after this comparison: most of its magnets, ordered alloys and semimetals, every crystal of over 24 atoms, and those with Pr, Nd or a noble gas.", "properties": {"work of separation": {"bar": "missed, with an error in a change of 1.18 J/m², against a bar of 0.45 and 1.44 for predicting no change", "least_change_taken_as_resolved": "1.45 J/m²"}, "contact potential": {"bar": "missed, with an error in a change of 0.41 eV, against a bar of 0.30 and 0.82 for predicting no change", "least_change_taken_as_resolved": "0.45 eV"}}}, "warnings": ["Nothing tests how far the two crystals would react in time, or whether this interface could be grown. Other faces, endings or oxygen contents can give very different values."], "caution": "Some of these results are doubtful; see the notes after them.", "substrate": {"formula": "LaSb", "space_group": "Fm-3m", "lattice_lengths_A": [6.539, 6.539, 6.539], "face": "(100)", "cells_in_the_ending": 1, "outer_planes_before_relaxing": "LaSb, LaSb at 3.3 Å", "on_the_relaxed_bare_face": "each element's outermost atom lies at a depth of 0.0 Å for Sb and 0.1 Å for La", "bare_work_function_eV": 3.91}, "film": {"formula": "Mo3Ga", "space_group": "Pm-3n", "lattice_lengths_A": [4.935, 4.935, 4.935], "face": "(100)", "cells_in_the_ending": 1, "outer_planes_before_relaxing": "Mo, Mo₂Ga at 1.2 Å, Mo at 2.5 Å", "on_the_relaxed_bare_face": "each element's outermost atom lies at a depth of 0.0 Å for Mo and 1.0 Å for Ga", "note": "The lattice lengths are the unstrained crystal's, and the bare levels the strained film's.", "bare_work_function_eV": 3.89}, "fit": "4 cells of Mo₃Ga(100) on 5 of LaSb(100), with [001] along [01-3], in 106.9 Å² and 120 atoms; the film is strained by +4.7% and +4.7% in the plane and −2.1% along its normal", "values": {"work_of_separation_J_per_m2": 1.89, "shortest_distance_across_A": 2.55, "contact_potential_eV": -0.02}, "standard_errors": {"work_of_separation_J_per_m2": 0.02, "contact_potential_eV": 0.36, "shortest_distance_across_A": 0.05}, "definitions": {"work_of_separation_J_per_m2": "The energy to part the interface into two relaxed slabs, with the film still strained.", "shortest_distance_across_A": "The shortest distance between an atom of the substrate and one of the film.", "contact_potential_eV": "The film's work function less the substrate's, on the bare faces that join.", "standard_errors": "Rough allowances for tied endings, a field in a slab, charge in r²SCAN's bands or a semimetal's gap on the k-mesh. They aren't statistical, and leave out the method's own error."}, "search": ["the learned potential PET-MAD, with D3's dispersion, relaxed 32 placings of 2 pairs of endings, and has a work of separation of 2.00 J/m² for this one", "LaSb ends, before relaxing and in one cell of its face, in LaSb, LaSb at 3.3 Å", "Mo₃Ga ends, before relaxing and in one cell of its face, in Mo, Mo₂Ga at 1.2 Å, Mo at 2.5 Å"], "other_endings": ["in the same DFT with Mo₃Ga ending in Mo₂Ga, Mo at 1.2 Å, Mo₂Ga at 2.5 Å, which ranks 0.09 J/m² behind: contact potential +0.68 eV and work of separation 1.94 J/m², with a bare work function of 4.59 eV for Mo₃Ga and Mo–La nearest across (its joined cell's furthest atom, of Sb, moved 0.74 Å)", "another pair of endings ties with the first, in this ranking or in the potential's alone, so its values could have come first"], "bonding": "shortest distance across 2.55 Å (Mo–La, the film's atom first); contacts within 1.17 times their covalent radii and 0.7 Å of both atoms' shortest: Mo–La 7.5 per nm² at 2.55–3.55 Å, Mo–Sb 11.2 per nm² at 2.62–3.11 Å, Ga–Sb 0.9 per nm² at 2.89 Å, Ga–La 2.8 per nm² at 3.23–3.45 Å", "structure": {"cell_A": [[4.624, 9.247, 0.0], [-9.247, 4.624, 0.0], [0.0, 0.0, 35.84]], "symbols": "La Sb La Sb La Sb La Sb La Sb La Sb La Sb La Sb La Sb La Sb La Sb La Sb La Sb La Sb La Sb La Sb La Sb La Sb La Sb La Sb Mo Mo Ga Mo Mo Mo Ga Mo Mo Mo Ga Mo Mo Mo Ga Mo Mo Mo Ga Mo Mo Mo Ga Mo Mo Mo Ga Mo Mo Mo Ga Mo Mo Mo Ga Mo Mo Mo Ga Mo Mo Mo Ga Mo Mo Mo Ga Mo Mo Mo Ga Mo Mo Mo Ga Mo Mo Mo Ga Mo Mo Mo Ga Mo Mo Mo Ga Mo Mo Mo Ga Mo Mo Mo Ga Mo Mo Mo Ga Mo", "substrate_atoms": 40, "positions_from_the_learned_potential_A": [[-2.31, 6.95, 6.74], [-4.63, 4.64, 6.58], [-4.62, 4.64, 9.87], [-2.32, 6.95, 9.9], [-2.29, 6.95, 13.11], [-4.62, 4.65, 13.19], [-4.31, 4.6, 16.45], [-2.09, 6.92, 17.18], [-2.31, 11.58, 6.74], [-4.63, 9.26, 6.58], [-4.62, 9.26, 9.87], [-2.32, 11.57, 9.9], [-2.3, 11.57, 13.16], [-4.59, 9.23, 13.18], [-4.95, 9.31, 16.41], [-2.34, 11.56, 16.96], [-6.94, 6.95, 6.74], [-0.0, 0.01, 6.58], [0.0, 0.01, 9.87], [-6.94, 6.95, 9.9], [-6.91, 6.93, 13.14], [-9.2, 4.63, 13.17], [-4.63, 13.78, 16.47], [-6.96, 6.84, 16.9], [2.31, 6.95, 6.74], [-0.0, 4.64, 6.58], [0.0, 4.64, 9.87], [2.31, 6.95, 9.9], [2.31, 6.96, 13.07], [0.0, 4.63, 13.09], [0.02, 4.51, 16.27], [2.21, 7.04, 16.17], [-2.31, 2.33, 6.74], [-0.0, 9.26, 6.58], [0.0, 9.26, 9.87], [-2.32, 2.32, 9.9], [-2.32, 2.3, 12.99], [-0.05, 9.26, 13.23], [0.08, 9.38, 16.67], [-2.24, 2.25, 16.0], [3.42, 8.69, 28.93], [-3.67, 12.25, 28.93], [-8.23, 5.85, 29.26], [-1.29, 2.38, 28.1], [-8.79, 4.69, 26.81], [-7.64, 6.99, 26.81], [2.19, 9.31, 26.72], [-1.28, 2.37, 25.66], [3.36, 8.72, 24.41], [-3.6, 12.2, 24.41], [-8.21, 5.84, 24.41], [-1.27, 2.39, 23.23], [-8.8, 4.67, 22.0], [-7.62, 6.99, 21.99], [2.21, 9.3, 22.07], [-1.28, 2.45, 20.82], [3.4, 8.72, 19.73], [-3.62, 12.23, 19.63], [-8.29, 5.85, 19.54], [-1.68, 1.93, 18.55], [1.11, 4.06, 28.93], [-5.99, 7.62, 28.93], [-5.91, 10.47, 29.26], [1.02, 7.0, 28.1], [-6.48, 9.31, 26.81], [-5.32, 11.62, 26.81], [-0.12, 4.68, 26.72], [1.03, 7.0, 25.66], [1.05, 4.1, 24.41], [-5.92, 7.58, 24.41], [-5.9, 10.46, 24.41], [1.04, 7.0, 23.22], [-6.48, 9.3, 21.99], [-5.3, 11.61, 22.01], [-0.11, 4.71, 22.03], [1.1, 7.01, 20.77], [1.1, 4.19, 19.67], [-5.89, 7.54, 19.58], [-5.82, 10.42, 19.56], [0.81, 6.45, 18.46], [-1.2, 11.0, 28.93], [0.95, 9.94, 28.93], [-3.6, 3.54, 29.26], [-5.91, 4.69, 28.1], [-4.17, 2.37, 26.81], [-3.01, 4.68, 26.81], [-2.44, 11.62, 26.72], [-5.9, 4.68, 25.66], [-1.26, 11.03, 24.41], [1.02, 9.89, 24.41], [-3.59, 3.53, 24.41], [-5.91, 4.69, 23.23], [-4.18, 2.37, 22.02], [-3.03, 4.71, 22.02], [-2.43, 11.62, 22.01], [-5.95, 4.71, 20.8], [-1.24, 11.01, 19.65], [1.05, 10.0, 19.79], [-3.67, 3.6, 19.58], [-6.01, 4.63, 18.42], [-3.52, 6.37, 28.93], [-1.36, 5.31, 28.93], [-1.29, 8.16, 29.26], [-3.6, 9.31, 28.1], [-1.86, 7.0, 26.81], [-0.7, 9.3, 26.81], [-4.75, 7.0, 26.72], [-3.59, 9.31, 25.66], [-3.57, 6.41, 24.41], [-1.29, 5.27, 24.41], [-1.28, 8.15, 24.41], [-3.58, 9.31, 23.22], [-1.87, 6.98, 22.0], [-0.71, 9.33, 22.04], [-4.76, 7.01, 22.01], [-3.55, 9.28, 20.79], [-3.6, 6.41, 19.63], [-1.32, 5.26, 19.68], [-1.17, 8.18, 19.63], [-3.4, 9.28, 18.4]], "relaxed_positions_A": [[-2.31, 6.95, 6.74], [-4.63, 4.64, 6.58], [-4.62, 4.64, 9.87], [-2.32, 6.95, 9.9], [-2.29, 6.95, 13.13], [-4.61, 4.65, 13.16], [-4.23, 4.6, 16.46], [-2.15, 7.05, 17.26], [-2.31, 11.58, 6.74], [-4.63, 9.26, 6.58], [-4.62, 9.26, 9.87], [-2.32, 11.57, 9.9], [-2.3, 11.6, 13.2], [-4.59, 9.26, 13.13], [-4.82, 9.35, 16.32], [-2.32, 11.7, 16.98], [-6.94, 6.95, 6.74], [-0.0, 0.01, 6.58], [0.0, 0.01, 9.87], [-6.94, 6.95, 9.9], [-6.91, 6.93, 13.21], [-9.21, 4.63, 13.16], [-4.67, 13.87, 16.51], [-6.74, 6.83, 16.67], [2.31, 6.95, 6.74], [-0.0, 4.64, 6.58], [0.0, 4.64, 9.87], [2.31, 6.95, 9.9], [2.29, 6.97, 13.12], [0.0, 4.63, 13.13], [0.12, 4.46, 16.42], [2.2, 7.02, 16.26], [-2.31, 2.33, 6.74], [-0.0, 9.26, 6.58], [0.0, 9.26, 9.87], [-2.32, 2.32, 9.9], [-2.31, 2.31, 12.99], [-0.05, 9.28, 13.24], [0.07, 9.44, 16.66], [-2.2, 2.26, 16.0], [3.25, 8.93, 28.95], [-3.84, 12.5, 28.95], [-8.39, 6.1, 29.28], [-1.45, 2.63, 28.13], [-8.96, 4.93, 26.83], [-7.8, 7.24, 26.83], [2.02, 9.56, 26.75], [-1.44, 2.62, 25.68], [3.2, 8.97, 24.43], [-3.77, 12.45, 24.43], [-8.38, 6.09, 24.43], [-1.46, 2.58, 23.25], [-8.96, 4.91, 22.01], [-7.82, 7.23, 22.01], [2.03, 9.53, 22.08], [-1.47, 2.66, 20.89], [3.25, 8.97, 19.75], [-3.75, 12.45, 19.63], [-8.51, 6.15, 19.5], [-1.83, 2.26, 18.59], [0.94, 4.31, 28.95], [-6.15, 7.87, 28.95], [-6.08, 10.72, 29.28], [0.86, 7.25, 28.13], [-6.64, 9.56, 26.83], [-5.49, 11.86, 26.83], [-0.29, 4.93, 26.75], [0.87, 7.24, 25.68], [0.88, 4.35, 24.43], [-6.08, 7.83, 24.43], [-6.07, 10.71, 24.43], [0.87, 7.21, 23.24], [-6.64, 9.55, 22.0], [-5.47, 11.84, 22.01], [-0.32, 4.95, 22.07], [0.96, 7.22, 20.83], [0.9, 4.39, 19.78], [-6.11, 7.74, 19.5], [-5.95, 10.66, 19.47], [0.6, 6.62, 18.49], [-1.37, 11.25, 28.95], [0.78, 10.19, 28.95], [-3.77, 3.79, 29.28], [-6.08, 4.94, 28.13], [-4.33, 2.62, 26.83], [-3.18, 4.93, 26.83], [-2.6, 11.87, 26.75], [-6.07, 4.93, 25.68], [-1.43, 11.28, 24.43], [0.85, 10.14, 24.43], [-3.76, 3.78, 24.43], [-6.08, 4.91, 23.24], [-4.36, 2.61, 22.05], [-3.23, 4.95, 22.03], [-2.61, 11.86, 22.02], [-6.09, 4.98, 20.85], [-1.39, 11.22, 19.66], [0.91, 10.2, 19.78], [-3.86, 3.83, 19.57], [-6.27, 4.81, 18.54], [-3.68, 6.62, 28.95], [-1.53, 5.56, 28.95], [-1.46, 8.41, 29.28], [-3.77, 9.56, 28.13], [-2.02, 7.25, 26.83], [-0.87, 9.55, 26.83], [-4.91, 7.24, 26.75], [-3.76, 9.56, 25.68], [-3.74, 6.66, 24.43], [-1.46, 5.52, 24.43], [-1.44, 8.4, 24.43], [-3.75, 9.54, 23.23], [-2.07, 7.21, 22.01], [-0.88, 9.56, 22.06], [-4.96, 7.28, 22.01], [-3.74, 9.53, 20.83], [-3.81, 6.65, 19.64], [-1.52, 5.44, 19.68], [-1.27, 8.4, 19.66], [-3.45, 9.5, 18.46]], "largest_force_eV_per_A": 0.04}, "notes_on_the_results": {"warnings": ["LaSb has few states at its Fermi level, which its faces, strain or doping can therefore move, and it's calculated without spin–orbit coupling. On this k-mesh its slab shows a gap of 0.14 eV, within which that level is unsure, and the standard errors allow half of it."]}, "run_times": ["structure search with the learned potential PET-MAD and D3 (120 atoms): 223 s on 16 vCPUs (AMD EPYC).", "r²SCAN+rVV10 relaxation of a slab in our DFT code, 6 runs (40 to 120 atoms): 56 to 1,335 s each on 16 vCPUs (AMD EPYC).", "r²SCAN+rVV10 single point of a slab in our DFT code, 4 runs (80 to 120 atoms): 101 to 302 s each on 60 vCPUs (AMD EPYC, Intel Xeon).", "r²SCAN+rVV10 single point of a slab in our DFT code (40 atoms): 167 s on 16 vCPUs (AMD EPYC)."]}